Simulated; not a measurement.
{"formula": "Rb2PaSnSe4", "space_group": "P2/m", "property": "magnetic ground state among collinear orders", "method": {"name": "r²SCAN+rVV10", "program": "dft", "known_error": "On compounds of Ce, Yb and the actinides in our tests, it told rightly whether a magnet has a net moment or is an antiferromagnet in 29 of 41, and gave moments to 30 of 43 that have no magnetic order. Its competing phases and elements may have used any of our builds. Put on one zero, their energies agreed within 0.13 meV per atom in nine of ten, but about one magnetic run in fifty ended in another state."}, "notes": ["The moments are spins alone, and a site's is that within a sphere whose radius is about 0.4 of its atom's shortest bond.", "The values with spin–orbit coupling rest on a further run, with no atom moved and the spins started along c. All the others leave it out.", "Few compounds of Pa have been made, so a missing competing phase is likelier than usual.", "A partly filled 5f shell has several states in r²SCAN, and a calculation can end in one that is up to 0.1 eV per atom above the lowest, with another gap and another ranking of the magnetic orders.", "The moments on protactinium are the spins alone, without the orbital moment, which opposes the spin and is usually as large or larger. The real moments on protactinium, and their order, may be quite different, or they may vanish.", "r²SCAN puts the filled 5f levels of protactinium too high and the empty ones too low, so the real gap may be much wider than r²SCAN's.", "With spin–orbit coupling a gap in r²SCAN+rVV10 is usually too narrow, so it needn't be nearer the real one than the gap without."], "caution": "Some of these results are doubtful; see the notes after them.", "structure": {"cell": {"a": 7.587, "b": 4.326, "c": 8.153, "beta": 107.3}, "sites": [["Rb", "1a", 0, 0, 0], ["Rb", "1e", 0.5, 0.5, 0], ["Pa", "1f", 0, 0.5, 0.5], ["Sn", "1g", 0.5, 0, 0.5], ["Se", "2m", 0.222, 0, 0.6985], ["Se", "2n", 0.2495, 0.5, 0.3005]], "relaxed_in": "r²SCAN+rVV10", "starting_structure": "a calculated one from the Alexandria database"}, "values": {"magnetic_order": "antiferromagnetic", "kind_of_order_is_decided_in_this_method": true, "net_moment_μB_per_formula_unit": 0.0, "site_moments_μB": {"Pa": [0.98, -0.98]}, "with_spin_orbit": {"sizes_of_spin_moments_μB": {"Pa": 0.9}}, "without_it_on_the_same_k_points": {"sizes_of_spin_moments_μB": {"Pa": 0.98}}, "list_of_orders": [{"order": "the ground state's order (spins opposed in all of the Pa–Pa pairs at 4.33 Å, all at 7.59 Å and none at 8.15 Å)", "energy_meV_per_magnetic_atom": -1.7}, {"order": "spins opposed in all of the Pa–Pa pairs at 4.33 Å, none at 7.59 Å and none at 8.15 Å", "energy_meV_per_magnetic_atom": -1.7}, {"order": "spins opposed in all of the Pa–Pa pairs at 4.33 Å, none at 7.59 Å and all at 8.15 Å", "energy_meV_per_magnetic_atom": -1.7}, {"order": "spins opposed in all of the Pa–Pa pairs at 4.33 Å, all at 7.59 Å and all at 8.15 Å", "energy_meV_per_magnetic_atom": -1.6}, {"order": "parallel spins", "energy_meV_per_magnetic_atom": 0}]}, "ground_state": {"method": "r²SCAN+rVV10", "program": "dft", "energy_above_hull_meV_per_atom": 16}, "notes_on_the_results": {"notes": ["By their coarse meshes of k-points, the list's energies can be several meV off.", "Spins are opposed in all of the Pa–Pa pairs at 4.33 Å. The spins form alternating (110) layers, 3.7 Å apart.", "This is the lowest state found from nine collinear starts. The list's distances and energies, per Pa, are from rougher runs with fewer k-points, on the structure relaxed from parallel spins. With the full k-points, and relaxed only where that promised a gain, this state lies 1.7 meV per Pa below parallel spins. Relaxing this order promised next to no gain, so its structure is the one to which the parallel start relaxed. The list leaves out further states, from −0.2 up.", "The search for the ground state has two passes, and its times and messages cover both. That descent is used where it ends clearly lower. The competing phases had no such descent, so a magnetic one may have a lower state too, which would raise the crystal against it. Other runs, those with parallel spins too, may have ended in higher fillings of the orbitals with no warning, so the differences between the magnetic orders can be off either way.", "The filling of the orbitals can lower the symmetry, and so split sites and k-points that would be equivalent. The space group, polarity and names of k-points here are those of the structure with any slight distortion averaged out."]}}